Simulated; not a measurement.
{"formula": "NaSrFeF6", "space_group": "P2_12_12_1", "property": "relaxed structure and formation energy", "method": {"name": "r²SCAN+U (U = 2.5 eV on Fe)", "program": "dft", "known_error": "On oxides and halides with a U in our tests, it missed measured formation enthalpies by 0.03 eV per atom and volumes by 1% on average. Its competing phases and elements may have used any of our builds. Put on one zero, their energies agreed within 0.13 meV per atom in nine of ten, but about one magnetic run in fifty ended in another state."}, "notes": ["A learned potential took the relaxation's first steps, and DFT finished it. No distortion of lower symmetry was looked for, except any that an order of spins or orbitals brings, so the crystal may be unstable against one.", "The hull is built from a list of measured and predicted phases of these elements, in the same method. Most of those were relaxed by a learned potential and then loosely by DFT, which in a few left the potential's cell as it was.", "The energies of the metals with a U, and of O₂, F₂ and Cl₂, each have a shift that is fitted to measured formation enthalpies.", "In our tests on fluorides of Cr and Co, the method favoured the metal's higher valence by about 0.2 eV per metal atom, which bears on the energy above the hull.", "A label such as F1 counts that element's sites, in the structure's order.", "The formation energy is relative to bcc Na, fcc Sr (ferromagnetic in r²SCAN, unlike the real metal; the moments lower that metal by about 8 meV per Sr atom), Fe's fitted energy and F₂'s fitted energy.", "Our list of phases has no other structure of this formula, so none was compared.", "In our tests on five chlorides and bromides, the gap in r²SCAN with a U was up to 1.5 eV too narrow. We have tested no fluoride, whose gap may be several eV too narrow.", "r²SCAN+U can choose the wrong magnetic order, or give one to a crystal that really has none."], "caution": "Some of these results are doubtful; see the notes after them.", "values": {"formation_energy_eV_per_atom": -3.283, "energy_above_hull_meV_per_atom": 1, "band_gap_eV": 3.99, "gap_is_direct": false, "least_direct_gap_eV": 4.85, "density_g_per_cm3": 3.6, "volume_Å3_per_atom": 14.39, "magnetic_order": "ferromagnetic", "kind_of_order_is_decided_in_this_method": false, "net_moment_μB_per_formula_unit": 5.0, "dimensions_of_bonding": 3, "is_polar": false, "nearest_neighbours_Å": {"Fe–F": 1.93, "Na–F": 2.22, "Sr–F": 2.39}, "neighbours": {"Na": "6 F at 2.22 to 2.36 Å", "Sr": "7 F at 2.39 to 2.68 Å [1 more F at 3.22 Å]", "Fe": "6 F at 1.93 to 1.97 Å [FeF₆ octahedron, angles 84 to 99°]", "F1, F2, F3 and F6": "1 Fe at 1.93 to 1.94 Å, 1 Na at 2.22 to 2.33 Å and 1 Sr at 2.39 to 2.48 Å", "F4": "1 Fe at 1.97 Å, 2 Na at 2.24 and 2.36 Å and 1 Sr at 2.68 Å", "F5": "1 Fe at 1.96 Å and 2 Sr at 2.52 and 2.59 Å"}, "shortest_distances_of_other_pairs_Å": {"Na–Fe": 3.3, "Sr–Fe": 3.58, "Na–Na": 3.76, "Na–Sr": 3.77}, "lowest_mixture_of_other_formulas": [{"formula": "SrFeF5", "space_group": "P2_1/c", "share_of_atoms": 0.518, "formation_energy_eV_per_atom": -3.349, "structure_is_from": "the Materials Project"}, {"formula": "Na3FeF6", "space_group": "P2_1/c", "share_of_atoms": 0.37, "formation_energy_eV_per_atom": -2.903}, {"formula": "SrF2", "space_group": "Fm-3m", "share_of_atoms": 0.111, "formation_energy_eV_per_atom": -4.254, "structure_is_from": "the Materials Project"}], "energy_above_that_mixture_meV_per_atom": 1}, "measured": ["Measured at an unlisted temperature: a = 5.405 Å, b = 9.310 Å and c = 10.382 Å (European Journal of Solid State and Inorganic Chemistry 29, 519, 1992; COD 1000306). The relaxed volume is 0.8% smaller. In the measured cell, the relaxed fractional coordinates put every atom within 0.10 Å of its measured place.", "Measured: volume 14.51 Å³/atom (diffraction)."], "structure": {"cell": {"a": 5.409, "b": 9.281, "c": 10.318}, "sites": [["Na", "4a", 0.0429, 0.1475, 0.0865], ["Sr", "4a", 0.005, 0.6863, 0.8206], ["Fe", "4a", 0.0424, 0.5016, 0.1249], ["F", "4a", 0.1415, 0.995, 0.5349], ["F", "4a", 0.1474, 0.8378, 0.3146], ["F", "4a", 0.2055, 0.1218, 0.2946], ["F", "4a", 0.2055, 0.6449, 0.5865], ["F", "4a", 0.2226, 0.6602, 0.0433], ["F", "4a", 0.2319, 0.5283, 0.2833]], "relaxed_in": "r²SCAN+U (U = 2.5 eV on Fe)", "before_relaxation": {"source": "a measured one from the Crystallography Open Database", "space_group": "P2_12_12_1", "cell": {"a": 5.405, "b": 9.31, "c": 10.382}, "sites": [["Na", "4a", 0.0443, 0.1462, 0.0826], ["Sr", "4a", 0.0052, 0.6858, 0.8222], ["Fe", "4a", 0.0369, 0.5009, 0.1262], ["F", "4a", 0.1391, 0.9957, 0.5331], ["F", "4a", 0.1564, 0.839, 0.3178], ["F", "4a", 0.2099, 0.121, 0.2964], ["F", "4a", 0.2116, 0.6418, 0.5866], ["F", "4a", 0.218, 0.6587, 0.0481], ["F", "4a", 0.2189, 0.5219, 0.2837]]}}, "notes_on_the_results": {"notes": ["The lowest orders that were compared lie within 1 meV per magnetic atom of each other, so in this method the crystal would order only below about 10 K, if at all, unless other pairs of spins couple more strongly.", "Through its 6 F, Na shares edges with 1 Sr and 2 Fe, and corners with 2 Na (Na–F–Na 110°), 4 Sr and 2 Fe. Through its 7 F, Sr shares edges with 1 Na and 2 Fe, and corners with 4 Na, 2 Sr and 3 Fe. Through its 6 F, Fe shares edges with 2 Na and 2 Sr, and corners with 2 Na and 3 Sr.", "The relaxed crystal is itself among the listed phases, one from the Materials Project, and the Materials Project or the COD lists a sample in its space group.", "The magnetic order is undecided, since the lowest states are too close to rank with confidence.", "The gap depends on the order: in r²SCAN+U and on the same k-points, another state, with opposed spins and no net moment, has a gap that is 0.06 eV wider.", "Occupations of the d shells' natural orbitals, out of 1 for each spin, with U = 2.5 eV on Fe: Fe, majority 0.99 × 5 and minority 0.21, 0.20, 0.08 × 3.", "The band gap runs from the top of the valence bands at a point near k = (0.28, 0, 0) in the majority spin to the bottom of the conduction bands at Γ in the other. The least direct gap within one spin lies at Γ. Here k is in the reciprocal axes of the conventional cell."]}, "run_times": {"relaxation_and_ground_state": ["The learned potential PET-OMat, first guess at the structure, which DFT may not use (36 atoms): 11 s on 4 vCPUs (AMD EPYC).", "r²SCAN+U single point, 3 runs (36 atoms, spin-polarised): from 40 s (24 k-points) to 92 s (72 k-points) on 4 vCPUs, summing to 3.2 min.", "r²SCAN+U single point, 2 runs (36 atoms, 72 k-points, spin-polarised): 52 to 76 s each on 16 vCPUs.", "r²SCAN+U relaxation (36 atoms, 24 k-points, spin-polarised, 6 steps): 50 s on 16 vCPUs (Intel Xeon).", "r²SCAN+U single point (36 atoms, 24 k-points, light settings): 29 s on 4 vCPUs (AMD EPYC).", "r²SCAN+U single point, 13 runs (spin-polarised, light settings): from 13 s (36 atoms, 24 k-points) to 46 s (72 atoms, 16 k-points) on 16 vCPUs (AMD EPYC), summing to 5.2 min.", "r²SCAN+U single point with band energies, 2 runs (36 atoms, 72 k-points, spin-polarised): 5 s (bands at 22 k-points) and 6 s (bands at 59 k-points) on one H100 GPU.", "Together these used 2.4 vCPU-hours and 11 s of an H100."]}}